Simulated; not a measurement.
{"formula": "Gd(OH)S", "space_group": "P2_1/m", "property": "orbital make-up of the electronic states", "method": {"name": "r²SCAN, with Löwdin's projections of the states", "program": "our DFT code", "known_error": "In our tests on 61 crystals, our DFT code and VASP agreed within 0.05 eV on a centre and 1 point on a share nine times in ten, but another choice of orbitals often changes a share by 10 to 60% of itself, and typically moves a centre by 0.1 eV, or by 0.3 for an early metal's d and 0.7 for a metal's p."}, "notes": ["Our DFT code projects the states on free atoms' orbitals, made orthogonal by Löwdin's method, and our own script averages over energy, so counts and shares are approximate.", "A shell's centre is the mean energy of the middle 80% of its filled states, over all its element's atoms, and its marks are the means around their 10% and 90% points. Its count includes its share of the bonds, so a formally empty shell has one too.", "What a shell has below the lowest energy that is counted, as in the 2s bands of N, O and F, is left out, so its count can be short.", "r²SCAN puts Gd's filled 4f states about 3 eV too high, and its empty ones too low.", "Energies are from the valence-band top, and states are counted down to −12 eV. A shell may have gaps between its marks, so its centre is a mean and needn't be a level. Weight in a distant band can pull a mark far out, and the centre too.", "The shares of the highest filled and the lowest empty state are means over any states that are degenerate with them. Those within 0.3 eV can differ, since a flatter band nearby can outweigh that state.", "The rest of the states lies in shells that aren't named, such as most elements' outer s, or in no orbital, as between the atoms. Most metals' empty p shells aren't projected on, so their neighbours' counts and shares take in part of that weight.", "The d shell of Gd is wide enough to take in part of the neighbours' states, so its weight in the filled states can be too high.", "These states are calculated without spin–orbit coupling, which would split Gd 4f.", "The remaining notes are on the crystal's structure and ground state.", "The gap in r²SCAN is typically 20 to 30% too narrow, by our tests.", "r²SCAN can choose the wrong magnetic order, or give one to a crystal that really has none."], "structure": {"cell": {"a": 5.504, "b": 3.983, "c": 6.416, "beta": 113.61}, "sites": [["Gd", "2e", 0.1498, 0.25, 0.2865], ["O", "2e", 0.8178, 0.25, 0.9101], ["H", "2e", 0.6356, 0.25, 0.8955], ["S", "2e", 0.6939, 0.25, 0.3697]], "relaxed_in": "r²SCAN", "starting_structure": "a calculated one, made by putting other elements into a structure from the Materials Project or the Crystallography Open Database and relaxing it with the learned potential PET-OMat"}, "values": {"filled_shells": {"Gd 5d": {"electrons_per_atom": 1.5, "centre_eV": -3.3, "lower_mark_eV": -10.0, "upper_mark_eV": -0.9}, "Gd 4f": {"electrons_per_atom": 7.1, "centre_eV": -3.73, "lower_mark_eV": -4.0, "upper_mark_eV": -3.4}, "O 2p": {"electrons_per_atom": 4.9, "centre_eV": -4.26, "lower_mark_eV": -6.9, "upper_mark_eV": -2.3}, "H 1s": {"electrons_per_atom": 0.3, "centre_eV": -6.78, "lower_mark_eV": -7.2, "upper_mark_eV": -5.2}, "S 3p": {"electrons_per_atom": 4.8, "centre_eV": -1.29, "lower_mark_eV": -2.7, "upper_mark_eV": -0.4}}, "shares_within_0.3_eV_of_the_valence_band_top_percent": {"S 3p": 85, "Gd 5d": 5, "O 2p": 4, "Gd 4f": 3, "the rest": 2}, "shares_within_0.3_eV_of_the_conduction_band_bottom_percent": {"Gd 4f": 77, "Gd 5d": 18, "S 3p": 1, "the rest": 3}, "shares_of_the_highest_filled_state_percent": {"S 3p": 86, "O 2p": 5, "Gd 5d": 4, "Gd 4f": 4, "the rest": 1}, "shares_of_the_lowest_empty_state_percent": {"Gd 5d": 65, "Gd 4f": 24, "S 3p": 5, "O 2p": 1, "H 1s": 1, "the rest": 4}}, "ground_state": {"method": "r²SCAN", "program": "our DFT code", "energy_above_hull_meV_per_atom": 0, "magnetic_order": "antiferromagnetic"}, "run_times": {"this_property": ["Our DFT code, r²SCAN single point with density of states (16 atoms, 80 k-points, 810-point k-mesh for the density of states, spin-polarised): 59 s on 16 vCPUs (Intel Xeon)."]}}